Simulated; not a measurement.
{"formula": "Pd2TiIn", "space_group": "P4/mmm", "property": "Bader charges", "method": {"name": "r²SCAN, with Bader's analysis of the density", "program": "our DFT code", "known_error": "In our tests on over 100 crystals, our DFT code's and VASP's mean charges of an element differed by 0.01 e in the median, and by about 0.3 e at most, in perchlorates, where our DFT code's match a calculation with all the electrons."}, "notes": ["A Bader charge is not an oxidation state: in a salt it's usually smaller, and in an alloy it also counts how the atoms share the space.", "Our own script averages the atoms' charges, and gives any maximum of the density on a bond between two like atoms of a non-metal or metalloid to those atoms.", "Electrons between the atoms, as in an electride, count as an atom's unless the density has a maximum there."], "values": {"mean_charges_e": {"Pd": -0.97, "Ti": 1.54, "In": 0.39}, "mean_basin_volumes_Å3": {"Pd": 19.6, "Ti": 9.8, "In": 17.9}}, "structure": {"cell": {"a": 3.251, "c": 6.321}, "sites": [["Pd", "2g", 0, 0, 0.2207], ["Ti", "1c", 0.5, 0.5, 0], ["In", "1d", 0.5, 0.5, 0.5]], "relaxed_in": "r²SCAN", "starting_structure": "a calculated one from the Alexandria database"}, "ground_state": {"method": "r²SCAN", "program": "our DFT code", "energy_above_hull_meV_per_atom": 23, "magnetic_order": "none"}, "notes_on_the_results": {"notes": ["The remaining notes are on the crystal's structure and ground state.", "The crystal lies 23 meV per atom above another structure of this formula, one from the Materials Project in space group Fm-3m."]}, "run_times": {"this_property": ["Our DFT code, r²SCAN single point with Bader charges (4 atoms, 3,150 k-points): 25 s on 4 vCPUs (Intel Xeon)."]}}